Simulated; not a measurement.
{"formula": "C14H20ClN", "space_group": "P2_1", "property": "Bader charges", "method": {"name": "r²SCAN+rVV10, with Bader's analysis of the density", "program": "our DFT code", "known_error": "In our tests on over 100 crystals, our DFT code's and VASP's mean charges of an element differed by 0.01 e in the median, and by about 0.3 e at most, in perchlorates, where our DFT code's match a calculation with all the electrons."}, "notes": ["Sites are numbered by element in the order of the structure's list, and are given only where an element's atoms differ by 0.05 e or more.", "A Bader charge is not an oxidation state: in a salt it's usually smaller, and in an alloy it also counts how the atoms share the space.", "Our own script averages the atoms' charges, and gives any maximum of the density on a bond between two like atoms of a non-metal or metalloid to those atoms.", "The remaining notes are on the crystal's structure and ground state.", "In a crystal of molecules, the gap in r²SCAN+rVV10 was typically 35 to 45% narrower than by G₀W₀ in our tests."], "values": {"mean_charges_e": {"C": 0.04, "H": 0.07, "N": -1.04, "Cl": -0.78}, "charges_of_unlike_sites_e": {"C1": 0.02, "C2": 0.01, "C3": 0.01, "C4": 0.25, "C5": -0.03, "C6": 0.25, "C7": -0.05, "C8": -0.05, "C9": 0.02, "C10": -0.06, "C11": -0.05, "C12": 0.24, "C13": -0.05, "C14": 0.0, "H1": 0.03, "H2": 0.03, "H3": 0.08, "H4": 0.02, "H5": 0.04, "H6": 0.0, "H7": 0.09, "H8": 0.06, "H9": 0.0, "H10": 0.02, "H11": 0.48, "H12": 0.02, "H13": 0.02, "H14": 0.08, "H15": 0.07, "H16": 0.07, "H17": 0.06, "H18": 0.06, "H19": 0.03, "H20": 0.05}, "mean_basin_volumes_Å3": {"C": 9.5, "H": 6.2, "N": 8.5, "Cl": 33.7}}, "structure": {"cell": {"a": 8.135, "b": 6.978, "c": 11.218, "beta": 102.1}, "sites": [["C", "2a", 0.0052, 0, 0.3864], ["C", "2a", 0.053, 0.2792, 0.7967], ["C", "2a", 0.0649, 0.4832, 0.7506], ["C", "2a", 0.1274, 0.7061, 0.2316], ["C", "2a", 0.1529, 0.8721, 0.4353], ["C", "2a", 0.1731, 0.7726, 0.019], ["C", "2a", 0.2067, 0.729, 0.3649], ["C", "2a", 0.234, 0.8888, 0.5577], ["C", "2a", 0.3163, 0.8478, 0.9632], ["C", "2a", 0.334, 0.6023, 0.4187], ["C", "2a", 0.364, 0.7673, 0.6098], ["C", "2a", 0.4143, 0.758, 0.1761], ["C", "2a", 0.4141, 0.6221, 0.5399], ["C", "2a", 0.4731, 0.8467, 0.0682], ["H", "2a", 0.0033, 0.0811, 0.2009], ["H", "2a", 0.0395, 0.1489, 0.4101], ["H", "2a", 0.052, 0.8403, 0.9847], ["H", "2a", 0.0938, 0.4654, 0.5639], ["H", "2a", 0.1082, 0.2684, 0.8942], ["H", "2a", 0.125, 0.1818, 0.7505], ["H", "2a", 0.134, 0.5555, 0.2059], ["H", "2a", 0.1588, 0.6172, 0.0097], ["H", "2a", 0.1961, 0.5295, 0.7707], ["H", "2a", 0.1925, 1.0002, 0.6123], ["H", "2a", 0.2267, 0.9592, 0.1652], ["H", "2a", 0.2887, 0.9929, 0.9291], ["H", "2a", 0.3328, 0.7583, 0.887], ["H", "2a", 0.3691, 0.4872, 0.3641], ["H", "2a", 0.429, 0.7847, 0.7041], ["H", "2a", 0.4201, 0.6015, 0.176], ["H", "2a", 0.4231, 0.2673, 0.9556], ["H", "2a", 0.4775, 0.8133, 0.2645], ["H", "2a", 0.4852, 0.4934, 0.9098], ["H", "2a", 0.5164, 0.5266, 0.5792], ["N", "2a", 0.2308, 0.8098, 0.1531], ["Cl", "2a", 0.2639, 0.25, 0.146]], "relaxed_in": "r²SCAN+rVV10", "starting_structure": "a measured one from the Crystallography Open Database"}, "ground_state": {"method": "r²SCAN+rVV10", "program": "our DFT code", "energy_above_hull_meV_per_atom": 117, "magnetic_order": "none"}, "notes_on_the_results": {"notes": ["The basins leave out 4% of the cell, where the density is under 0.001 electrons per bohr³."]}, "run_times": {"this_property": ["Our DFT code, r²SCAN+rVV10 single point with Bader charges (72 atoms, 60 k-points): 37 s on 16 vCPUs (AMD EPYC)."]}}